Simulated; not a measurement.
{"formula": "Ta2Nb10RhAu3", "space_group": "Pmmm", "property": "relaxed structure and formation energy", "method": {"name": "r²SCAN", "program": "our DFT code", "known_error": "On alloys and other crystals with few anions or none in our tests, it missed measured formation enthalpies by 0.05 eV per atom and volumes by 1.5% on average. Its competing phases and elements may have used any of our builds. Put on one zero, their energies agreed within 0.13 meV per atom in nine of ten, but about one magnetic run in fifty ended in another state."}, "notes": ["A learned potential took the relaxation's first steps, and DFT finished it. No distortion of lower symmetry was looked for, except any that an order of spins or orbitals brings, so the crystal may be unstable against one.", "The values with spin–orbit coupling rest on a further run, with no atom moved. All the others leave it out. In our tests on six compounds, our DFT code and VASP differed by 0.01 eV per atom on average in the coupling's effect on the formation energy.", "The hull is built from a list of measured and predicted phases of these elements, in the same method. Most of those were relaxed by a learned potential and then loosely by DFT, which in a few left the potential's cell as it was.", "In our tests the cohesive energies of 22 transition metals missed by 0.4 eV per atom on average, and a compound carries its elements' errors in proportion.", "The states at the Fermi level are averaged over about 0.1 eV.", "A label such as Nb1 counts that element's sites, in the structure's order.", "The formation energy is relative to bcc Ta, bcc Nb, fcc Rh and fcc Au.", "Our list of phases has no other structure of this formula, so none was compared."], "structure": {"cell": {"a": 5.187, "b": 5.215, "c": 10.391}, "sites": [["Ta", "2m", 0, 0.2534, 0], ["Nb", "2n", 0, 0.2489, 0.5], ["Nb", "2s", 0.5, 0, 0.1197], ["Nb", "2s", 0.5, 0, 0.3732], ["Nb", "4x", 0.2521, 0.5, 0.2459], ["Rh", "1f", 0.5, 0.5, 0], ["Au", "1h", 0.5, 0.5, 0.5], ["Au", "2q", 0, 0, 0.248]], "relaxed_in": "r²SCAN", "before_relaxation": {"source": "a calculated one, made by putting other elements into a structure from the Materials Project or the Crystallography Open Database and relaxing it with the learned potential PET-OMat", "space_group": "Pmmm", "cell": {"a": 5.205, "b": 5.246, "c": 10.44}, "sites": [["Ta", "2m", 0, 0.2535, 0], ["Nb", "2n", 0, 0.2489, 0.5], ["Nb", "2s", 0.5, 0, 0.1215], ["Nb", "2s", 0.5, 0, 0.3742], ["Nb", "4x", 0.2514, 0.5, 0.2454], ["Rh", "1f", 0.5, 0.5, 0], ["Au", "1h", 0.5, 0.5, 0.5], ["Au", "2q", 0, 0, 0.248]]}}, "values": {"formation_energy_eV_per_atom": -0.175, "energy_above_hull_meV_per_atom": 17, "cohesive_energy_eV_per_atom": 6.17, "band_gap_eV": 0.0, "states_at_fermi_level_per_eV_per_atom": 1.33, "unenhanced_sommerfeld_coefficient_mJ_per_K2_per_mol_of_atoms": 3.13, "density_g_per_cm3": 11.73, "volume_Å3_per_atom": 17.57, "magnetic_order": "none", "formation_energy_with_spin_orbit_eV_per_atom": -0.201, "band_gap_with_spin_orbit_eV": 0.0, "states_at_fermi_level_with_spin_orbit_per_eV_per_atom": 1.31, "dimensions_of_bonding": 3, "is_polar": false, "nearest_neighbours_Å": {"Nb–Nb": 2.49, "Ta–Ta": 2.57, "Nb–Rh": 2.86, "Nb–Au": 2.9, "Ta–Au": 2.9}, "neighbours": {"Ta": "2 Ta at 2.57 and 2.64 Å, 2 Rh at 2.89 Å, 2 Au at 2.90 Å and 8 Nb (4 at 3.15 and 4 at 3.17 Å)", "Nb1 and Nb3": "10 Nb (2 at 2.60 to 2.63 and 8 at 3.19 to 3.22 Å) and 4 Au at 2.90 to 2.92 Å", "Nb2": "6 Nb (1 at 2.49, 1 at 2.63 and 4 at 3.19 Å), 2 Rh at 2.89 Å, 2 Au at 2.92 Å and 4 Ta at 3.17 Å", "Nb4": "8 Nb (2 at 2.57 to 2.62 and 6 at 3.19 to 3.22 Å), 1 Rh at 2.86 Å, 3 Au (2 at 2.92 and 1 at 2.94 Å) and 2 Ta at 3.15 Å", "Rh": "8 Nb (4 at 2.86 and 4 at 2.89 Å) and 4 Ta at 2.89 Å [icosahedron]", "Au1": "12 Nb (4 at 2.91, 4 at 2.92 and 4 at 2.94 Å) [icosahedron]", "Au2": "2 Ta at 2.90 Å and 10 Nb (2 at 2.90 and 8 at 2.92 Å) [icosahedron]"}, "lowest_mixture_of_other_formulas": [{"formula": "TaNb12Au3", "space_group": "Pmmm", "share_of_atoms": 0.529, "formation_energy_eV_per_atom": -0.121, "structure_is_by_analogy": true}, {"formula": "Ta3Nb3Rh2", "space_group": "Pmm2", "share_of_atoms": 0.243, "formation_energy_eV_per_atom": -0.342, "structure_is_from": "OQMD"}, {"formula": "Nb3Au2", "space_group": "I4/mmm", "share_of_atoms": 0.221, "formation_energy_eV_per_atom": -0.193, "structure_is_from": "the Materials Project"}, {"formula": "TaNb5Rh2", "space_group": "P-4m2", "share_of_atoms": 0.007, "formation_energy_eV_per_atom": -0.324, "structure_is_from": "OQMD"}], "energy_above_that_mixture_meV_per_atom": 17}, "notes_on_the_results": {"notes": ["No lower state came from starting with parallel or opposed spins. The first, coarse run had moments, which died in the relaxation."]}, "run_times": {"relaxation_and_ground_state": ["The learned potential PET-MAD, first guess at the structure, which DFT may not use (16 atoms): 10 s on 4 vCPUs (Intel Xeon).", "Our DFT code, r²SCAN single point, 4 runs (16 atoms): from 22 s (144 k-points, light settings) to 33 s (36 k-points, spin-polarised) on 4 vCPUs (AMD EPYC), summing to 1.7 min.", "Our DFT code, r²SCAN single point, 18 runs: from 13 s (16 atoms, 144 k-points, spin-polarised, light settings) to 41 s (32 atoms, 72 k-points, spin-polarised, light settings) on 16 vCPUs, summing to 7.4 min.", "Our DFT code, r²SCAN relaxation, 2 runs (16 atoms, 144 k-points, spin-polarised, 5 steps): 49 to 55 s each on 16 vCPUs (AMD EPYC).", "Our DFT code, r²SCAN single point with band energies (16 atoms, 180 k-points, bands at 170 k-points): 15 s on 16 vCPUs (AMD EPYC).", "Our DFT code, r²SCAN single point with density of states (16 atoms, 64 k-points, 512-point k-mesh for the density of states): 12 s on 16 vCPUs (AMD EPYC).", "Our DFT code, r²SCAN+SOC single point with density of states (16 atoms, 64 k-points, 512-point k-mesh for the density of states): 45 s on 16 vCPUs (AMD EPYC).", "Together these used 2.9 vCPU-hours."]}}